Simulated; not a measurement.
{"formula": "AuZn2", "space_group": "Cmcm", "property": "orbital make-up of the electronic states", "method": {"name": "r²SCAN, with Löwdin's projections of the states", "program": "our DFT code", "known_error": "In our tests on 61 crystals, our DFT code and VASP agreed within 0.05 eV on a centre and 1 point on a share nine times in ten, but another choice of orbitals often changes a share by 10 to 60% of itself, and typically moves a centre by 0.1 eV, or by 0.3 for an early metal's d and 0.7 for a metal's p."}, "notes": ["Our DFT code projects the states on free atoms' orbitals, made orthogonal by Löwdin's method, and our own script averages over energy, so counts and shares are approximate.", "A shell's centre is the mean energy of the middle 80% of its filled states, over all its element's atoms, and its marks are the means around their 10% and 90% points. Its count includes its share of the bonds, so a formally empty shell has one too.", "In our tests against measurement (in arXiv:1505.05245 and arXiv:2007.11150), r²SCAN put the d states of Zn and Cd 1.6 to 3.2 eV too high.", "Energies are from the Fermi level, and states are counted down to −12 eV, or −17 for Zn 3d. A shell may have gaps between its marks, so its centre is a mean and needn't be a level. Weight in a distant band can pull a mark far out, and the centre too.", "Densities of states are of both spins, and are converged to about 5%, except beside narrow peaks and in dips. Those at the Fermi level are averaged over about 0.1 eV, so beside a steep edge they take in its tail.", "These states are calculated without spin–orbit coupling, which would split Au 5d."], "caution": "Some of these results are doubtful; see the notes after them.", "values": {"filled_shells": {"Au 5d": {"electrons_per_atom": 9.8, "centre_eV": -5.27, "lower_mark_eV": -7.3, "upper_mark_eV": -3.9}, "Zn 3d": {"electrons_per_atom": 10.0, "centre_eV": -7.87, "lower_mark_eV": -8.4, "upper_mark_eV": -7.0}}, "states_at_the_fermi_level_per_eV_per_atom": 0.25, "mean_states_per_eV_per_atom_in_ranges_from_the_fermi_level": {"−1.5 to 0 eV": 0.28, "−0.3 to 0 eV": 0.26, "0 to 0.3 eV": 0.24, "0 to 1.5 eV": 0.2}, "shares_at_the_fermi_level_percent": {"Au 5d": 8, "Zn 3d": 1, "the rest": 91}, "states_at_the_fermi_level_per_eV_per_atom_of_its_element": {"Au 5d": 0.058, "Zn 3d": 0.005}}, "structure": {"cell": {"a": 3.017, "b": 14.099, "c": 4.301}, "sites": [["Au", "4c", 0, 0.1117, 0.25], ["Zn", "4c", 0, 0.4435, 0.25], ["Zn", "4c", 0, 0.772, 0.25]], "relaxed_in": "r²SCAN", "starting_structure": "a calculated one from the Open Quantum Materials Database"}, "ground_state": {"method": "r²SCAN", "program": "our DFT code", "energy_above_hull_meV_per_atom": 20, "magnetic_order": "none"}, "notes_on_the_results": {"notes": ["Within 1.5 eV of the Fermi level the density of states, per eV and atom and averaged over about 0.1 eV, is highest (0.30) at the lower end of that range. Within 1.5 eV of the Fermi level it is lowest (0.17) at +0.90 eV.", "The rest of the states lies in shells that aren't named, such as most elements' outer s, or in no orbital, as between the atoms. At the Fermi level it is so large that the named shells are a poor description. Most metals' empty p shells aren't projected on, so their neighbours' counts and shares take in part of that weight.", "The remaining notes are on the crystal's structure and ground state.", "Another structure of this formula, one built by analogy with a form of Mg₂Au, in space group Pnma, lies 19 meV per atom below the crystal."]}, "run_times": {"this_property": ["Our DFT code, r²SCAN single point with density of states (6 atoms, 1,152 k-points, 7,260-point k-mesh for the density of states): 17 s on 16 vCPUs (AMD EPYC)."]}}